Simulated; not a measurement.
{"formula": "TiTaMnFe", "space_group": "F-43m", "property": "Mössbauer parameters", "of": {"nucleus": "57Fe"}, "method": {"name": "r²SCAN", "program": "dft", "known_error": "In our tests its isomer shifts missed 37 measured ones by 0.07 mm/s on average, and its splittings were typically a quarter off, but far more in FeSi, FeP and FeSe and where d orbitals are nearly degenerate."}, "notes": ["The parameters are for atoms at rest. Velocities are for the γ ray of 14.41 keV.", "The isomer shift is against α-iron, at room temperature, from the density at the nucleus by a straight line that is fitted to the measured shifts of 37 sites.", "The values leave out spin–orbit coupling.", "The remaining notes are on the crystal's structure and ground state.", "r²SCAN puts the magnetic metals Cr, Fe and Co too low in energy beside many of their compounds, so one that has been made can seem unstable, most of all where that element is among its competing phases."], "structure": {"cell": {"a": 5.989}, "sites": [["Ti", "4a", 0, 0, 0], ["Ta", "4b", 0.5, 0.5, 0.5], ["Mn", "4c", 0.25, 0.25, 0.25], ["Fe", "4d", 0.75, 0.75, 0.75]], "relaxed_in": "r²SCAN", "starting_structure": "a calculated one from the Alexandria database"}, "values": {"sites": {"Fe": {"isomer_shift_mm_per_s": -0.26, "quadrupole_splitting_mm_per_s": 0}}}, "ground_state": {"method": "r²SCAN", "program": "dft", "energy_above_hull_meV_per_atom": 21, "magnetic_order": "none"}, "notes_on_the_results": {"notes": ["By Löwdin's projections, Fe's d orbitals hold 6.94 electrons. These counts move charge from anions to cations, so they compare only between sites with like neighbours, and to about 0.03 electron."]}, "run_times": {"this_property": ["r²SCAN single point with electric field gradients, 2 runs (4 atoms): 12 s (19×19×19 k-mesh) and 26 s (26×26×26 k-mesh) on 4 vCPUs (AMD EPYC).", "r²SCAN single point (4 atoms, 16×16×16 k-mesh): 17 s on 4 vCPUs (AMD EPYC).", "Together these used 3.7 vCPU-minutes."]}}